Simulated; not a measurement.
{"formula": "MnTeSe", "space_group": "F-43m", "property": "altermagnetism and spin splitting", "method": {"name": "r²SCAN", "program": "dft", "known_error": "Its classing of a given order agreed with a second analysis for all 137 antiferromagnets in our tests, so it is as sure as the calculated order and structure."}, "notes": ["These values belong to the calculated collinear order, which may well not be the real one, and another order would have others.", "The values leave out spin–orbit coupling.", "The remaining notes are on the crystal's structure and ground state.", "r²SCAN can give a metal moments that are too large, or that the real one lacks, and can choose the wrong order.", "r²SCAN's large moments on Mn made several metals' volumes over 5% too large in our tests."], "caution": "The crystal's structure or ground state is in some doubt; see the notes after the results.", "structure": {"cell": {"a": 10.592}, "sites": [["Mn", "16e", 0.1134, 0.1134, 0.1134], ["Te", "16e", 0.3699, 0.3699, 0.3699], ["Se", "16e", 0.879, 0.879, 0.879]], "relaxed_in": "r²SCAN", "starting_structure": "a calculated one from the Open Quantum Materials Database"}, "values": {"is_altermagnet": false, "largest_spin_moment_within_a_sphere_μB": 3.4, "best_other_order_less_best_altermagnet_meV_per_magnetic_atom": -51}, "ground_state": {"method": "r²SCAN", "program": "dft", "energy_above_hull_meV_per_atom": 83, "magnetic_order": "antiferromagnetic"}, "notes_on_the_results": {"notes": ["In the calculated order, spins are opposed in 2/3 of the Mn–Mn pairs at 3.40 Å and in none at 4.09 Å. The real crystal's pattern can be another.", "It isn't an altermagnet, since a translation takes one spin's atoms to the other's, which makes the two spins' bands the same at every k-point. Of the orders that were searched, the best altermagnet lies 51 meV per Mn higher. That compares the best order of each sort on the structure and k-points of the search's rougher runs, and so leaves out what each gains by relaxing.", "The remaining notes are on the crystal's structure and ground state.", "In its magnetic order, a distortion strains the crystal by up to 2.0% and shifts atoms by up to 0.07 Å, which is averaged out in the structure that is given.", "The ground state's bands, in r²SCAN, touch or overlap only slightly, and that functional can close a real gap.", "Spin–orbit coupling takes the ground state's density of states at the Fermi level from 0.15 to 0.22 per eV per atom."]}}